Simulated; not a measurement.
{"formula": "Ta2NbMoTe8", "space_group": "Imm2", "property": "band gap", "method": {"name": "HSE06, without phonons or spin–orbit coupling", "program": "dft", "known_error": "In our one test on a magnet of a 4d or 5d metal HSE06's gap was about 2 eV wider than the measured one, and in 44 magnetic insulators of 3d metals it missed by 0.7 eV on average."}, "notes": ["Whether the gap is direct is judged in the zone of the magnetic cell, which is twice as large as the crystal's primitive cell and folds its bands.", "Spin–orbit coupling, which is left out, may narrow or close this gap.", "In our tests on 257 tellurides, it took 0.2 eV off the gap in the median, and up to 0.6.", "HSE06 with spin–orbit coupling isn't set up here for magnets.", "An atomic sphere holds only a third to three quarters of a 4d or 5d ion's spin.", "The remaining notes are on the crystal's structure and ground state.", "The magnetic orders were compared without spin–orbit coupling, which is strong on Ta, and can change which is lowest."], "caution": "Some of these results are doubtful; see the notes after them.", "values": {"band_gap_eV": 0.28, "gap_type": "indirect", "least_direct_gap_eV": 0.32, "band_gap_with_spin_orbit_eV": null, "sizes_of_the_largest_moments_within_atomic_spheres_μB": {"Ta": 0.51, "Mo": 0.51, "Nb": 0.36}}, "structure": {"cell": {"a": 3.666, "b": 27.945, "c": 6.333}, "sites": [["Ta", "4d", 0, 0.2499, 0], ["Nb", "2a", 0, 0, 0.0126], ["Mo", "2b", 0, 0.5, 0.987], ["Te", "4d", 0, 0.062, 0.6631], ["Te", "4d", 0, 0.1849, 0.3338], ["Te", "4d", 0, 0.3154, 0.3327], ["Te", "4d", 0, 0.4339, 0.6703]], "relaxed_in": "r²SCAN+rVV10", "starting_structure": "a calculated one, made by putting other elements into a structure from the Materials Project or the Crystallography Open Database and relaxing it with the learned potential PET-OMat"}, "ground_state": {"method": "r²SCAN+rVV10", "program": "dft", "energy_above_hull_meV_per_atom": 24, "band_gap_eV": 0.0, "band_gap_with_spin_orbit_eV": 0.0, "magnetic_order": "antiferromagnetic", "kind_of_order_is_decided_in_this_method": false}, "notes_on_the_results": {"notes": ["HSE06 can hold up moments and open a false gap in a compound of a 4d or 5d metal that is really a metal, as many ruthenates and molybdates are.", "The remaining notes are on the crystal's structure and ground state.", "The magnetic order is undecided, since the lowest states are too close to rank with confidence. DFT often gives a metal weak moments that the real one lacks, so this one's may not be real.", "In its magnetic order, a distortion shifts atoms by up to 0.01 Å, which is averaged out in the structure that is given.", "Spin–orbit coupling takes the ground state's density of states at the Fermi level from 0.21 to 0.40 per eV per atom."]}, "run_times": {"this_property": ["HSE06 single point with band energies, 4 runs (24 atoms, 20 k-points, spin-polarised): from 4.5 min to 11 min (both of those: bands at 9 k-points) on 32 vCPUs, summing to 27 min.", "PBEsol+U single point, 7 runs (24 atoms, 10 k-points, spin-polarised): 33 to 59 s each on 4 vCPUs (AMD EPYC), summing to 5.7 min.", "PBEsol+U search for the lowest filling of the orbitals (24 atoms, 10 k-points, spin-polarised, light settings): 3.1 min on 16 vCPUs (AMD EPYC).", "Together these used 15 vCPU-hours."]}}